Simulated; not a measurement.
{"formula": "SrSe", "space_group": "Fm-3m", "property": "phonon spectrum", "method": {"name": "harmonic phonons by finite displacements in r²SCAN+rVV10", "program": "The DFT code for the forces and phonopy 4.13 for the interpolation, with our own scripts for the force constants and sums", "known_error": "In our tests of r²SCAN on insulators without moments, the highest optical frequency at Γ, without any longitudinal shift, was typically 1.3% from the measured one (91 crystals) and the entropy at 298 K 1.2% (62), with nine in ten within about 6 and 4%, but one soft polar mode was 30% too low."}, "notes": ["The force constants are from frozen waves at 16 distinct wavevectors, on a superlattice that is at least 26 Å across.", "The LO–TO splitting is from Born charges and ε∞ found by perturbation theory with r²SCAN.", "The optical frequencies at Γ are without the shift of the longitudinal modes.", "The sums over the modes are given whether or not the crystal survives to each temperature, and leave out anharmonicity and thermal expansion.", "An instability between the calculated wavevectors could be missed, as could a weak one to a uniform strain.", "The Debye temperature is that of a Debye spectrum with the same mean frequency, and can lie far from the usual one, which rests on the sound waves.", "The dispersion's lines are in the reciprocal axes of the conventional cell, and run from Γ up to the wave that doubles the primitive cell. A point with * is interpolated, which is least sure for the lowest branches, and can make a real mode imaginary. At ζ = 0 the longitudinal modes have their shift for that direction.", "The remaining notes are on the crystal's structure and ground state.", "The gap in r²SCAN+rVV10 is typically 20 to 30% too narrow, by our tests."], "structure": {"cell": {"a": 6.243}, "sites": [["Sr", "4a", 0, 0, 0], ["Se", "4b", 0.5, 0.5, 0.5]], "relaxed_in": "r²SCAN+rVV10", "starting_structure": "a measured one from the Crystallography Open Database"}, "values": {"has_imaginary_modes": false, "highest_frequency_cm-1": 206, "optical_frequencies_at_gamma_cm-1": [141, 141, 141], "highest_longitudinal_frequency_at_gamma_cm-1": 206, "frequencies_at_zone_boundary_cm-1": {"X": [69, 69, 108, 145, 145, 154], "L": [104, 104, 118, 118, 151, 170]}, "dispersion_cm-1": {"(ζ, 0, 0)": {"ζ = 0": [0, 0, 0, 141, 141, 206], "ζ = 1/4*": [29, 29, 63, 142, 142, 196], "ζ = 1/2*": [51, 51, 113, 143, 143, 165], "ζ = 3/4*": [64, 64, 128, 145, 145, 145], "ζ = 1": [69, 69, 108, 145, 145, 154]}, "(ζ, ζ, 0)": {"ζ = 0": [0, 0, 0, 141, 141, 206], "ζ = 1/4*": [42, 58, 77, 135, 143, 196], "ζ = 1/2*": [77, 102, 119, 131, 147, 163], "ζ = 3/4*": [86, 100, 109, 136, 151, 152], "ζ = 1": [69, 69, 108, 145, 145, 154]}, "(ζ, ζ, ζ)": {"ζ = 0": [0, 0, 0, 141, 141, 206], "ζ = 1/8*": [33, 33, 47, 139, 139, 203], "ζ = 1/4*": [64, 64, 91, 135, 135, 197], "ζ = 3/8*": [89, 89, 127, 127, 129, 184], "ζ = 1/2": [104, 104, 118, 118, 151, 170]}}, "density_of_states": {"bin_width_cm-1": 20, "percent_of_modes": [0, 1, 3, 10, 16, 13, 22, 26, 5, 3, 0]}, "mean_frequency_cm-1": 120, "mean_frequency_by_element_cm-1": {"Sr": 117, "Se": 123}, "debye_temperature_of_the_mean_frequency_K": 231, "widest_gap_cm-1": 0, "zero_point_energy_meV_per_atom": 22.4, "vibrational_free_energy_meV_per_atom": {"50 K": 22, "100 K": 16, "200 K": -8, "298 K": -45, "600 K": -200, "1000 K": -466}, "vibrational_entropy_J_per_K_mol_atoms": {"50 K": 4.9, "100 K": 15.5, "200 K": 30.6, "298 K": 40.1, "600 K": 57.3, "1000 K": 70.0}, "isochoric_heat_capacity_J_per_K_mol_atoms": {"50 K": 10.5, "100 K": 19.4, "200 K": 23.3, "298 K": 24.2, "600 K": 24.8, "1000 K": 24.9}, "isochoric_specific_heat_at_298_K_J_per_g_K": 0.291, "mean_on_site_force_constant_N_per_m": {"Sr": 77, "Se": 75}, "rms_displacement_along_one_axis_at_298_K_Å": {"Sr": 0.097, "Se": 0.096}, "rms_displacement_along_one_axis_at_0_K_Å": {"Sr": 0.043, "Se": 0.044}}, "measured": ["Measured: zone-centre LO phonon 201 cm⁻¹.", "Measured: zone-centre TO phonon 141 cm⁻¹."], "ground_state": {"method": "r²SCAN+rVV10", "program": "dft", "energy_above_hull_meV_per_atom": 0, "magnetic_order": "none"}, "notes_on_the_results": {"notes": ["The zone's boundary is listed only where a wave doubles the cell. The softest mode there has 53% of its kinetic energy on Sr and 47% on Se, and moves the atoms mostly across the wavevector.", "The spectrum has no gap wider than 6 cm⁻¹."]}, "run_times": {"this_property": ["r²SCAN+rVV10 single point, 28 runs: from 5 s (2 atoms, 6×6×6 k-mesh) to 32 s (12 atoms, 36 k-points) on 4 vCPUs (AMD EPYC), summing to 9.3 min.", "r²SCAN DFPT permittivity and Born charges with their ground state (2 atoms, 5×5×5 k-mesh, further k-points of its own for the field's response): 9 s on 4 vCPUs (AMD EPYC).", "phonopy, phonon spectrum and thermal properties from given force constants (2 atoms): 2 s on 4 vCPUs (AMD EPYC).", "phonopy, phonon density of states from given force constants (2 atoms): 6 s on 4 vCPUs (AMD EPYC).", "phonopy, phonon dispersion from given force constants (2 atoms): 2 s on 4 vCPUs (AMD EPYC).", "Together these used 38 vCPU-minutes."]}}